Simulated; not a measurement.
{"film": "amorphous In–Ga–Zn oxide (In:Ga:Zn = 3:2:1)", "defect": "an oxygen vacancy", "method": "Plane-wave PAW DFT in VASP 6.6.1, with the potentials In_d, Ga_d_GW, Zn, O and H, at 450 eV, in a periodic amorphous cell of about 72 metal atoms, made self-consistent at the one k-point (¼, ¼, ¼). Each run begins with a rough one in PBEsol, which in a charged cell gives a BRMIX warning, as it starts from neutral atoms. Every run is a single point at a structure that r²SCAN relaxed in our DFT code, in a cell that a learned potential had quenched. A defect's structure is a minimum from a search about one site. It needn't be the lowest there, nor its charge the stable one. The cell has one defect for about 100 O, and a uniform background cancels any charge. Its O are matched to the perfect film's by the least movement, which also names any vacant site, and a distance from the defect is from the nearest of that site and its H. r²SCAN and LAK are meta-GGAs, and HSE06 is a screened hybrid. A quadrupole coupling, as NMR sees it, is C_Q = eQV_zz/h, where V_zz is the largest principal value in size of the electric field gradient at the nucleus, with the atoms at rest and no spin. η is that tensor's asymmetry, from 0 to 1, and near 1 the sign of C_Q means little. Q is 2.85783 for ²H, −25.58 for ¹⁷O, 772 for ¹¹⁵In, 107 for ⁷¹Ga and 122 for ⁶⁷Zn, in mb (Pyykkö, Mol. Phys. 116, 1328, 2018), the last good to 8%. The cores are frozen, so their polarisation is left out. The atoms described are any H, any hydroxyl's O, the nearest metal to any H on metal and, where electrons are trapped, the nearby metal or pair of metals whose spheres gain most s electrons in r²SCAN. Beside an H, those must also match the metals that hold the electrons in our DFT code. If that leaves no O or no metal, the most changed one is added, which is that within 4 Å whose 1s level the defect moves most, up or down. In, Ga and Zn count as bonded to O within 2.65, 2.35 and 2.5 Å, and to H within 2.45, 2.2 and 2.25, and H to O within 1.3.", "film's_making": "The film is modelled by 8 cubic, periodic and stoichiometric cells of 174 atoms, with no surface and no hydrogen of their own. A learned potential cooled each from a melt, at 10 K/ps from 1,900 to 700 K, at no pressure. r²SCAN relaxed the cells to zero pressure, though a cube keeps a shear stress of about 1 GPa, and aged them: it put a vacancy (neutral, and +2) or a proton at each O, or a hydride beside each metal atom, relaxed, undid that and relaxed again, and kept any form that was over 0.04 eV lower with no O–O or metal–metal bond. A wider search can still find lower ones. A sputtered or ALD film isn't made so, and its structure may differ.", "known_errors": "Against PySCF's r²SCAN with all electrons in 11 small molecules, the gradients at In, Ga and Zn were on average 10 to 12% too small with the usual potentials, and 2 to 4% with semicore ones, which free the next s and p shells. With either they were about 4% too small at O, and 3% too large at H. In four cells of amorphous InGaZnO₄, semicore potentials raised In's by 10%, Ga's by 9% and Zn's by 4%. No value here is corrected for that. In five defects' cells with the usual potentials, a cutoff of 600 eV or four k-points moved an element's in r²SCAN by under 1% on average. No larger cell was tried, and no second code has repeated a film.", "lab_check": "Against seven measured couplings of Zn, Ga and O in crystalline oxides and hydroxides, r²SCAN's median miss was 20%, which misses our bar of 15%, LAK's 20% and HSE06's 18%. r²SCAN's were 20 to 26% too small at three Ga, 43% at the one Zn, and up to 17% too large at three O. With semicore potentials, which we tried afterwards, its median miss was 18%. We found none at In or H, or in a film.", "series": "Quadrupole couplings: oxygen vacancies in amorphous In–Ga–Zn oxide (In:Ga:Zn = 3:2:1)", "cell": {"name": "cell 3, site 121", "atoms_with_no_defect": "In36 Ga24 Zn12 O102", "side_Å": 12.99, "film's_density_g/cm³": 6.15}, "charge": "0", "metals_about_the_vacant_site_in_the_perfect_film": "InGa2", "atoms_within_4_Å_of_the_defect_or_described_below,_by_their_numbers_in_this_cell,_xyz_in_Å": "the vacant site: 0.00 0.00 0.00; Ga 37: -0.93 -0.23 -1.20; In 24: 0.40 -1.84 0.39; Ga 45: -0.81 1.11 1.66; O 133: 0.99 0.68 1.94; O 84: -2.20 -0.14 1.60; O 162: -1.47 -2.15 -0.88; O 154: -0.72 2.61 0.51; O 157: -2.13 1.13 -1.56; O 110: -0.08 -0.21 -2.88; O 141: 1.37 -2.56 -1.46; O 87: -0.37 -1.92 2.67; O 163: 2.28 -1.92 1.51; O 75: 2.32 2.43 -0.41; Ga 46: 2.22 2.13 1.45; Ga 47: 1.33 -1.41 -2.96; Ga 55: -2.07 2.88 -0.80; In 28: 1.35 -0.94 3.34; O 101: 2.84 -0.29 -2.61", "about_this_form": ["In r²SCAN this form's highest filled level lies 0.3 to 0.7 eV under the conduction edge. "], "nuclei": [{"nucleus": "¹⁷O of atom 84", "is": "the most changed O within 4 Å", "neighbours_(and_how_many_O_each_metal_has)": "Ga at 1.88 Å (4 O), Zn at 1.97 Å (4 O), In at 2.05 Å (5 O)", "from_the_defect_Å": 2.72, "in_the_perfect_film": "Ga at 1.94 Å (5 O), Zn at 1.94 Å (4 O), In at 2.03 Å (5 O)", "moved_from_there_Å": 0.05, "in_the_perfect_film_in_r²SCAN": {"C_Q_MHz": 3.74, "η": 0.84}, "C_Q_MHz": {"r²SCAN": -4.36, "LAK": -4.17, "HSE06": -4.44}, "η": {"r²SCAN": 0.83, "LAK": 0.77, "HSE06": 0.87}}, {"nucleus": "⁷¹Ga of atom 37", "is": "a metal with a share of the trapped electrons", "neighbours": "O at 1.85, 1.89 and 2.02 Å; nearest metal In at 2.63 Å", "from_the_defect_Å": 1.53, "in_the_perfect_film": "O at 1.81, 1.84, 1.86 and 1.90 Å; nearest metal In at 2.95 Å", "moved_from_there_Å": 0.31, "s_electrons_gained_in_r²SCAN": 0.11, "in_the_perfect_film_in_r²SCAN": {"C_Q_MHz": -13.6, "η": 0.96}, "C_Q_MHz": {"r²SCAN": 21.6, "LAK": -22.4, "HSE06": 22.6}, "η": {"r²SCAN": 0.96, "LAK": 0.96, "HSE06": 1.0}}, {"nucleus": "¹¹⁵In of atom 24", "is": "a metal with a share of the trapped electrons", "neighbours": "O at 2.13, 2.19, 2.21, 2.28 and 2.41 Å; nearest metal Ga at 2.63 Å", "from_the_defect_Å": 1.92, "in_the_perfect_film": "O at 2.08, 2.08, 2.16, 2.18, 2.27 and 2.35 Å; nearest metal Ga at 2.95 Å", "moved_from_there_Å": 0.15, "s_electrons_gained_in_r²SCAN": 0.07, "in_the_perfect_film_in_r²SCAN": {"C_Q_MHz": -238, "η": 0.42}, "C_Q_MHz": {"r²SCAN": -224, "LAK": -238, "HSE06": -249}, "η": {"r²SCAN": 0.62, "LAK": 0.58, "HSE06": 0.57}}], "other_atoms_within_4_Å": {"columns": "the atom (and its neighbours), its distance from the defect in Å, C_Q in MHz in the perfect film in r²SCAN, the same here in r²SCAN, LAK and HSE06, and η here in r²SCAN", "rows": ["Ga 45 (4 O, was 5 O) 2.15 12.9 -10.8 -11.0 -11.4 0.26", "O 133 (InGa2, was In2Ga2) 2.29 4.92 5.57 5.33 5.78 0.16", "O 162 (In2Ga2) 2.75 3.12 3.22 3.16 3.33 0.39", "O 154 (InGa2) 2.76 4.27 4.28 4.01 4.46 0.59", "O 157 (InGa2) 2.87 5.49 5.65 5.33 5.82 0.59", "O 110 (Ga2Zn) 2.89 5.66 5.32 4.99 5.56 0.23", "O 141 (InGa2) 3.25 5.36 5.06 4.75 5.24 0.47", "O 87 (In2Zn2) 3.31 -2.59 -2.64 -2.41 -2.88 0.48", "O 163 (In3Zn) 3.35 -2.29 -2.20 -2.05 -2.42 0.31", "O 75 (In2Ga) 3.39 5.99 5.97 5.53 6.24 0.05", "Ga 46 (5 O) 3.39 19.1 17.0 17.1 17.4 0.98", "Ga 47 (5 O) 3.54 12.1 12.2 12.3 12.6 0.82", "Ga 55 (5 O) 3.64 9.1 12.5 12.8 12.7 0.34", "In 28 (5 O) 3.72 247 239 234 249 0.28", "O 101 (In2Ga) 3.87 3.64 3.71 3.41 3.90 0.33"]}, "run_times": ["r²SCAN ground state, with core levels and field gradients, in VASP, 2 runs (173 to 174 atoms): 845 to 928 s each on 16 vCPUs (AMD EPYC, Intel Xeon).", "LAK ground state, with core levels and field gradients, in VASP (173 atoms): 721 s on 16 vCPUs (AMD EPYC).", "HSE06 ground state, with core levels and field gradients, in VASP (173 atoms): 3,470 s on 16 vCPUs (AMD EPYC)."]}